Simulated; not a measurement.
{"formula": "FeRh3Al4", "space_group": "P4/mmm", "property": "orbital make-up of the electronic states", "method": {"name": "r²SCAN, with Löwdin's projections of the states", "program": "our DFT code", "known_error": "In our tests on 61 crystals, our DFT code and VASP agreed within 0.05 eV on a centre and 1 point on a share nine times in ten, but another choice of orbitals often changes a share by 10 to 60% of itself, and typically moves a centre by 0.1 eV, or by 0.3 for an early metal's d and 0.7 for a metal's p."}, "notes": ["Our DFT code projects the states on free atoms' orbitals, made orthogonal by Löwdin's method, and our own script averages over energy, so counts and shares are approximate.", "A shell's centre is the mean energy of the middle 80% of its filled states, over all its element's atoms, and its marks are the means around their 10% and 90% points. Its count includes its share of the bonds, so a formally empty shell has one too.", "Energies are from the Fermi level, and states are counted down to −12 eV, or −17 for Al 3p. A shell may have gaps between its marks, so its centre is a mean and needn't be a level. Weight in a distant band can pull a mark far out, and the centre too.", "Densities of states are of both spins, and are converged to about 5%, except beside narrow peaks and in dips. Those at the Fermi level are averaged over about 0.1 eV, so beside a steep edge they take in its tail.", "The rest of the states lies in shells that aren't named, such as most elements' outer s, or in no orbital, as between the atoms. Most metals' empty p shells aren't projected on, so their neighbours' counts and shares take in part of that weight.", "The remaining notes are on the crystal's structure and ground state.", "r²SCAN puts the magnetic metals Cr, Fe and Co too low in energy beside many of their compounds, so one that has been made can seem unstable, most of all where that element is among its competing phases.", "r²SCAN can give a metal moments that are too large, or that the real one lacks, and can choose the wrong order."], "caution": "The crystal's structure or ground state is in some doubt; see the notes after the results.", "values": {"filled_shells": {"Fe 3d": {"electrons_per_atom": 7.0, "centre_eV": -1.86, "lower_mark_eV": -4.0, "upper_mark_eV": -0.6}, "Rh 4d": {"electrons_per_atom": 8.5, "centre_eV": -3.36, "lower_mark_eV": -5.8, "upper_mark_eV": -1.6}, "Al 3p": {"electrons_per_atom": 2.1, "centre_eV": -4.46, "lower_mark_eV": -8.0, "upper_mark_eV": -1.4}}, "states_at_the_fermi_level_per_eV_per_atom": 0.15, "mean_states_per_eV_per_atom_in_ranges_from_the_fermi_level": {"−1.5 to 0 eV": 0.49, "−0.3 to 0 eV": 0.19, "0 to 0.3 eV": 0.2, "0 to 1.5 eV": 0.4}, "shares_at_the_fermi_level_percent": {"Rh 4d": 39, "Fe 3d": 26, "Al 3p": 25, "the rest": 11}, "states_at_the_fermi_level_per_eV_per_atom_of_its_element": {"Fe 3d": 0.31, "Rh 4d": 0.16, "Al 3p": 0.074}}, "structure": {"cell": {"a": 2.939, "c": 11.983}, "sites": [["Fe", "1a", 0, 0, 0], ["Rh", "1b", 0, 0, 0.5], ["Rh", "2g", 0, 0, 0.2494], ["Al", "2h", 0.5, 0.5, 0.1201], ["Al", "2h", 0.5, 0.5, 0.3733]], "relaxed_in": "r²SCAN", "starting_structure": "a calculated one from the Alexandria database"}, "ground_state": {"method": "r²SCAN", "program": "our DFT code", "energy_above_hull_meV_per_atom": 13, "magnetic_order": "ferrimagnetic", "kind_of_order_is_decided_in_this_method": false}, "notes_on_the_results": {"notes": ["Within 1.5 eV of the Fermi level the density of states, per eV and atom and averaged over about 0.1 eV, is highest (0.70) at −0.65 eV. Within 1.5 eV of the Fermi level it is lowest (0.15) at the Fermi level.", "The remaining notes are on the crystal's structure and ground state.", "The magnetic order is undecided, since the lowest states are too close to rank with confidence."]}, "run_times": {"this_property": ["Our DFT code, r²SCAN single point with density of states (16 atoms, 243 k-points, 1,536-point k-mesh for the density of states, spin-polarised): 61 s on 16 vCPUs (AMD EPYC)."]}}